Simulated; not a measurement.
{"formula": "Rb3Fe2Cl8", "space_group": "C2/m", "property": "magnetic ordering temperature, exchange couplings and magnons", "method": {"name": "r²SCAN linear response, with a classical Monte Carlo", "program": "The DFT code and UppASD 6.0.2"}, "notes": ["These values belong to the calculated collinear order, which may well not be the real one, and another order would have others.", "The spins are turned slightly, with all the electrons free to relax, and the energy is mapped on E = −Σ J e·e over pairs of unit vectors, so a positive J favours parallel spins.", "The response leaves out the U with which the crystal was relaxed.", "The model leaves out anisotropy, which can hold a collinear order against a small gain.", "The Curie–Weiss temperature is much rougher than an ordering temperature, and can have the wrong sign where couplings compete.", "A coupling's neighbours are the number of such pairs that an atom of its first site has, on average.", "An element's sites are numbered as they come in the structure.", "The remaining notes are on the crystal's structure and ground state.", "r²SCAN+U+rVV10 can choose the wrong magnetic order, or give one to a crystal that really has none.", "With a U, an order of the d orbitals can distort a crystal far more than it really does."], "caution": "Some of these results are doubtful; see the notes after them.", "structure": {"cell": {"a": 12.283, "b": 7.041, "c": 9.761, "beta": 114.08}, "sites": [["Rb", "2a", 0, 0, 0], ["Rb", "4i", 0.2047, 0, 0.6143], ["Fe", "4i", 0.4075, 0, 0.2208], ["Cl", "4i", 0.2632, 0, 0.3068], ["Cl", "4i", 0.3237, 0, 0.9688], ["Cl", "8j", 0.0237, 0.2439, 0.3128]], "relaxed_in": "r²SCAN+U+rVV10 (U = 2.5 eV on Fe)", "starting_structure": "a calculated one from the Alexandria database"}, "values": {"neel_temperature_K": null, "mean_field_temperature_K": 15, "curie_weiss_temperature_K": -9.8, "model_keeps_the_order": false, "magnon_bandwidth_meV": null, "mean_spins_with_what_they_induce_μB": {"Fe": 4.49}, "chief_couplings": [{"pair": "Fe–Fe", "distance_Å": 4.98, "neighbours": 1, "spins": "parallel", "J_meV": 1.18}, {"pair": "Fe–Fe", "distance_Å": 5.63, "neighbours": 1, "spins": "parallel", "J_meV": 0.32}, {"pair": "Fe–Fe", "distance_Å": 5.69, "neighbours": 2, "spins": "half opposed", "J_meV": 0.1}, {"pair": "Fe–Fe", "distance_Å": 7.04, "neighbours": 2, "spins": "opposed", "J_meV": -1.09}, {"pair": "Fe–Fe", "distance_Å": 7.08, "neighbours": 4, "spins": "half opposed", "J_meV": -0.49}, {"pair": "Fe–Fe", "distance_Å": 9.82, "neighbours": 4, "spins": "half opposed", "J_meV": -0.02}]}, "ground_state": {"method": "r²SCAN+U+rVV10", "program": "dft", "energy_above_hull_meV_per_atom": 41, "magnetic_order": "antiferromagnetic", "kind_of_order_is_decided_in_this_method": false}, "notes_on_the_results": {"notes": ["An oxide or a halide without a gap is often a false metal, whose couplings can be far from the real crystal's.", "In this calculation it is a metal. The moments on Cl2 (0.17 μB), Cl1 (0.16 μB) and Cl3 (0.17 μB) count as induced, and not as spins. Induced moments are by Hirshfeld's partitioning.", "All of one atom's couplings add up to: Fe +3.81 meV. In such a sum each counts as positive where it favours this order. The model fades them out between 12 and 24 Å, and each sum is of the faded ones, though the chief couplings are given whole. In the model, parallel spins lie 3.2 meV per spin above this order, with the structure held.", "Cooling periodic samples in UppASD finds nothing that counts as another order, but minimising the model's energy in our own scripts finds a coplanar state, such as a spiral, 0.01 meV per spin below this order. That gain is 0.6% of that state's energy. In that state the Fe–Fe pairs at 7.08 Å that are parallel in this order have a mean cosine of +0.45, and the Fe–Fe pairs at 7.08 Å that are opposed in this order have a mean cosine of −0.73.", "In a classical Monte Carlo (UppASD) a sample that wasn't shaped for the lower state orders at 7.5 K, against 15 K in mean field. Since that state isn't the collinear order that was calculated, only the mean-field figure, which is nearly the same for both, is given as a value. In one direction the order has next to no stiffness, so the Monte Carlo's figure depends much on the shape of the sample that was simulated, and isn't given as a value.", "The response is on a k-mesh of 120 points, with a smearing of 0.1 eV.", "A metal's distant couplings converge slowly. In our test on 142 metals of up to 16 atoms, by the force theorem, a k-mesh 1.5 times as fine, with the couplings faded out by 36 Å, changed the mean-field temperature by a median 1%. It changed those stiffnesses and magnon speeds that we would give as values by a median 3%, and one in ten by over 14%, and it reversed the order's stability against small turns in 9 of the metals.", "The remaining notes are on the crystal's structure and ground state.", "The crystal's relaxation began in space group R-3m with 13 atoms in the primitive cell, and didn't keep that symmetry.", "The magnetic order is undecided, since the lowest states are too close to rank with confidence.", "The ground state's Fermi level lies less than 0.1 eV above a gap of about 1.6 eV, with 2 electrons between them for every 26 atoms, and less than 0.1 eV below a gap of about 1.6 eV, with 2 holes between them for every 26 atoms.", "The crystal comes out as a metal with its U, which suits insulators: a U favours moments, and an order of charges or orbitals that would open a gap can be missed."]}, "run_times": {"this_property": ["r²SCAN single point (26 atoms, 24 k-points, spin-polarised, light settings): 81 s on 16 vCPUs (Intel Xeon).", "r²SCAN single point with exchange couplings (26 atoms, 120 k-points, spin-polarised): 6.4 min on 60 vCPUs (Intel Xeon).", "UppASD, classical Heisenberg Monte Carlo temperature scan with the model's ground state (4 spins and 574 couplings per cell, supercells of some thousands of spins): 86 s on 2 vCPUs (AMD EPYC).", "Together these used 6.8 vCPU-hours."]}}